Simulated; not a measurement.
{"formula": "MnAl", "space_group": "Pmma", "property": "relaxed structure and formation energy", "method": {"name": "r²SCAN", "program": "dft", "known_error": "On magnetic metals in our tests, it missed measured formation enthalpies by 0.08 eV per atom and volumes by 2% on average. Its competing phases and elements may have used any of our builds. Put on one zero, their energies agreed within 0.13 meV per atom in nine of ten, but about one magnetic run in fifty ended in another state."}, "notes": ["A learned potential took the relaxation's first steps, and DFT finished it. No distortion of lower symmetry was looked for, except any that an order of spins or orbitals brings, so the crystal may be unstable against one.", "The hull is built from a list of measured and predicted phases of these elements, in the same method. Most of those were relaxed by a learned potential and then loosely by DFT, which in a few left the potential's cell as it was.", "In our tests the cohesive energies of 22 transition metals missed by 0.4 eV per atom on average, and a compound carries its elements' errors in proportion.", "The states at the Fermi level are averaged over about 0.1 eV.", "The formation energy is relative to antiferromagnetic δ-Mn (lower in r²SCAN than its usual form) and fcc Al.", "r²SCAN can give a metal moments that are too large, or that the real one lacks, and can choose the wrong order.", "r²SCAN's large moments on Mn made several metals' volumes over 5% too large in our tests."], "structure": {"cell": {"a": 4.36, "b": 2.838, "c": 4.546}, "sites": [["Mn", "2e", 0.25, 0, 0.1928], ["Al", "2f", 0.25, 0.5, 0.6932]], "relaxed_in": "r²SCAN", "before_relaxation": {"source": "a calculated one from the Open Quantum Materials Database", "space_group": "Pmma", "cell": {"a": 4.279, "b": 2.773, "c": 4.425}, "sites": [["Mn", "2e", 0.25, 0, 0.1861], ["Al", "2f", 0.25, 0.5, 0.6947]]}}, "values": {"formation_energy_eV_per_atom": -0.292, "energy_above_hull_meV_per_atom": 32, "cohesive_energy_eV_per_atom": 3.7, "band_gap_eV": 0.0, "states_at_fermi_level_per_eV_per_atom": 0.47, "unenhanced_sommerfeld_coefficient_mJ_per_K2_per_mol_of_atoms": 1.1, "density_g_per_cm3": 4.84, "volume_Å3_per_atom": 14.06, "magnetic_order": "antiferromagnetic", "kind_of_order_is_decided_in_this_method": true, "net_moment_μB_per_formula_unit": 0.0, "dimensions_of_bonding": 3, "is_polar": false, "nearest_neighbours_Å": {"Mn–Al": 2.65}, "neighbours": {"Mn": "8 Al (4 at 2.65 and 4 at 2.68 Å) and 4 Mn (2 at 2.80 and 2 at 2.84 Å) [anticuboctahedron]", "Al": "8 Mn (4 at 2.65 and 4 at 2.68 Å) and 4 Al (2 at 2.80 and 2 at 2.84 Å) [anticuboctahedron]"}, "lowest_mixture_of_other_formulas": [{"formula": "Mn3Al5", "space_group": "I4/mmm", "share_of_atoms": 0.5, "formation_energy_eV_per_atom": -0.283, "structure_is_from": "Alexandria"}, {"formula": "Mn5Al3", "space_group": "Cmmm", "share_of_atoms": 0.5, "formation_energy_eV_per_atom": -0.234, "structure_is_by_analogy": true}], "energy_above_that_mixture_meV_per_atom": -33}, "measured": ["Measured on MnAl (τ (L1_0), P4/mmm): density 5.2 g/cm³.", "Measured on MnAl (phase not stated): formation enthalpy -43.4 kJ/mol."], "notes_on_the_results": {"notes": ["The crystal lies 32 meV per atom above another structure of this formula, one from the Materials Project in space group P4/mmm. That structure has a formation energy of −0.324 eV per atom and 13.9 Å³ per atom, and is listed with 2 atoms in its primitive cell. On its own mesh of k-points, that structure's gap is zero in r²SCAN."]}, "run_times": {"relaxation_and_ground_state": ["The learned potential PET-OMat, first guess at the structure, which DFT may not use (4 atoms): 10 s on 4 vCPUs (AMD EPYC).", "r²SCAN single point, 13 runs (spin-polarised): from 7 s (4 atoms, 200 k-points) to 14 s (8 atoms, 420 k-points, light settings) on 4 vCPUs (AMD EPYC), summing to 2.3 min.", "r²SCAN single point, 5 runs (8 atoms, spin-polarised): from 6 s (420 k-points, light settings) to 10 s (768 k-points) on 16 vCPUs (AMD EPYC), summing to 37 s.", "r²SCAN relaxation, 4 runs (spin-polarised): from 8 s (4 atoms, 756 k-points, 7 steps) to 22 s (4 atoms, 3,740 k-points, 6 steps) on 16 vCPUs (AMD EPYC), summing to 58 s.", "r²SCAN single point with band energies (8 atoms, 768 k-points, bands at 336 k-points, spin-polarised): 13 s on 16 vCPUs (AMD EPYC).", "Together these used 39 vCPU-minutes."]}}